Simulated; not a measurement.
{"formula": "Eu2Ir2GeC", "space_group": "Immm", "property": "Mössbauer parameters", "of": {"nucleus": "151Eu"}, "method": {"name": "r²SCAN", "program": "dft", "known_error": "In our tests its isomer shifts missed 26 measured ones by 1.3 mm/s on average, of a range of 14."}, "notes": ["The parameters are for atoms at rest. Velocities are for the γ ray of 21.54 keV. The coupling is eQVzz, for the ground level's tabulated quadrupole moment Q of +903 mb (Stone, IAEA, INDC(NDS)-0833, 2021).", "The isomer shift is against EuF₃, from the density at the nucleus by a straight line that is fitted to the measured shifts of 26 sites. It spreads the shifts of Eu(II) about half as widely again as they are measured. For Eu(III) it has held only in oxides and a fluoride. Beside Cl and Br, r²SCAN left that ion partly divalent, and its shift 4 mm/s too low. We haven't compared this nucleus's calculated couplings with measured ones.", "Spin–orbit coupling is left out, which can move the gradients at and beside Eu and Ir. In our tests it moved some heavy elements' by next to nothing, and Bi's in Bi₂Se₃ by over half.", "The gradients are those of the magnetic state, whose order, uneven filling of the orbitals or slight distortion can give a site a gradient or an asymmetry that the structure's symmetry forbids.", "In a metal, Eu that is really trivalent or of intermediate valence can come out too nearly divalent, with a shift that is several mm/s too low.", "The remaining notes are on the crystal's structure and ground state.", "r²SCAN puts Eu's filled 4f levels too high, which narrows the gap of a compound of divalent Eu or closes it, and its volume can be 5% too small. It also binds trivalent Eu too weakly, by about 0.6 eV for each Eu atom beyond its usual error, in our test against measurement.", "r²SCAN can choose the wrong magnetic order in a metal."], "caution": "The crystal's structure or ground state is in some doubt; see the notes after the results.", "values": {"sites": {"Eu": {"isomer_shift_mm_per_s": -8.1, "quadrupole_coupling_mm_per_s": -13.35, "Vzz_1e21_V_per_m2": -10.6, "asymmetry": 0.6, "Vzz_axis": "along c"}}}, "structure": {"cell": {"a": 4.107, "b": 6.543, "c": 9.241}, "sites": [["Eu", "4i", 0, 0, 0.3091], ["Ir", "4g", 0, 0.2147, 0], ["Ge", "2b", 0, 0.5, 0.5], ["C", "2d", 0.5, 0, 0.5]], "relaxed_in": "r²SCAN", "starting_structure": "a calculated one, made by putting other elements into a structure from the Materials Project or the Crystallography Open Database and relaxing it with the learned potential PET-OMat"}, "ground_state": {"method": "r²SCAN", "program": "dft", "energy_above_hull_meV_per_atom": 0, "magnetic_order": "ferromagnetic"}, "notes_on_the_results": {"notes": ["No hyperfine field is given, since in our tests at Eu and Gd its contact part was 3 to 8 times the whole measured field.", "The remaining notes are on the crystal's structure and ground state.", "Spin–orbit coupling takes the ground state's density of states at the Fermi level from 0.59 to 1.29 per eV per atom. So large a change may come from a sharp peak, and is then unreliable."]}, "run_times": {"this_property": ["r²SCAN single point with electric field gradients, 2 runs (6 atoms, spin-polarised): 56 s (1,728 k-points) and 1.8 min (3,200 k-points) on 16 vCPUs (Intel Xeon)."]}}